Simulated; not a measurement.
{"formula": "C10H14Cl2MnN2O2", "space_group": "P-1", "property": "magnetic ground state among collinear orders", "method": {"name": "r²SCAN+rVV10", "program": "dft", "known_error": "On insulators without a U in our tests, it told rightly whether a magnet has a net moment or is an antiferromagnet in 124 of 135, missed measured ordered moments by 0.4 μB on average, and gave an order to 9 of 22 that really have none. Its competing phases and elements may have used any of our builds. Put on one zero, their energies agreed within 0.13 meV per atom in nine of ten, but about one magnetic run in fifty ended in another state."}, "notes": ["The moments are spins alone, and a site's is that within a sphere whose radius is about 0.4 of its atom's shortest bond.", "Without a U, the gap in r²SCAN+rVV10 of a compound with moments on an open d shell can be several times too narrow."], "caution": "Some of these results are doubtful; see the notes after them.", "structure": {"cell": {"a": 6.147, "b": 6.544, "c": 8.542, "alpha": 108.33, "beta": 103.84, "gamma": 97.42}, "sites": [["N", "2i", 0.0299, 0.1507, 0.2786], ["H", "2i", 0.092, 0.3886, 0.7664], ["H", "2i", 0.2611, 0.4135, 0.05], ["H", "2i", 0.2922, 0.7876, 0.4493], ["H", "2i", 0.3201, 0.931, 0.7619], ["H", "2i", 0.3816, 0.2418, 0.3434], ["H", "2i", 0.4279, 0.2552, 0.0112], ["H", "2i", 0.4386, 0.4014, 0.6611], ["Mn", "1a", 0, 0, 0], ["C", "2i", 0.0754, 0.3213, 0.6298], ["C", "2i", 0.139, 0.7741, 0.4904], ["C", "2i", 0.1546, 0.8558, 0.6644], ["C", "2i", 0.2375, 0.2411, 0.3955], ["C", "2i", 0.2677, 0.3292, 0.5712], ["O", "2i", 0.2893, 0.2692, 0.0479], ["Cl", "2i", 0.2758, 0.7614, 0.0745]], "relaxed_in": "r²SCAN+rVV10", "starting_structure": "a measured one from the Crystallography Open Database"}, "values": {"magnetic_order": "antiferromagnetic", "kind_of_order_is_decided_in_this_method": true, "net_moment_μB_per_formula_unit": 0.0, "site_moments_μB": {"Mn": [4.24, -4.24]}, "list_of_orders": [{"order": "the ground state's order (spins opposed in all of the Mn–Mn pairs at 6.15 Å, all at 6.54 Å and none at 8.54 Å)", "energy_meV_per_magnetic_atom": -1.9}, {"order": "spins opposed in all of the Mn–Mn pairs at 6.15 Å, all at 6.54 Å and all at 8.54 Å", "energy_meV_per_magnetic_atom": -1.9}, {"order": "spins opposed in none of the Mn–Mn pairs at 6.15 Å, all at 6.54 Å and all at 8.54 Å", "energy_meV_per_magnetic_atom": -1.1}, {"order": "spins opposed in none of the Mn–Mn pairs at 6.15 Å, all at 6.54 Å and none at 8.54 Å", "energy_meV_per_magnetic_atom": -1.1}, {"order": "parallel spins", "energy_meV_per_magnetic_atom": 0}]}, "ground_state": {"method": "r²SCAN+rVV10", "program": "dft", "energy_above_hull_meV_per_atom": 165}, "notes_on_the_results": {"notes": ["By their coarse meshes of k-points, the list's energies can be several meV off.", "Spins are opposed in all of the Mn–Mn pairs at 6.15 Å and in all at 6.54 Å. The spins form alternating (1 −1 0) layers, 4.8 Å apart. With its spins parallel, the net moment is 5.00 μB per formula unit, which counts the spin outside the spheres too.", "This is the lowest state found from eight collinear starts. The list's distances and energies, per Mn, are from rougher runs with fewer k-points, on the structure relaxed from parallel spins. With the full k-points, and relaxed only where that promised a gain, this state lies 1.9 meV per Mn below parallel spins. Relaxing this order promised next to no gain, so its structure is the one to which the parallel start relaxed. The list leaves out further states, from −0.9 up.", "Holding a net 1 μB per Mn in place of 5 costs 2.0 eV with no atom moved, so that wasn't relaxed. Holding a net 3 μB per Mn in place of 5 costs 1.6 eV with no atom moved, so that wasn't relaxed."]}}